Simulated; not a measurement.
{"formula": "Sc6MnAl2", "space_group": "P-62m", "property": "relaxed structure and formation energy", "method": {"name": "r²SCAN", "program": "dft", "known_error": "On magnetic metals in our tests, it missed measured formation enthalpies by 0.08 eV per atom and volumes by 2% on average. Its competing phases and elements may have used any of our builds. Put on one zero, their energies agreed within 0.13 meV per atom in nine of ten, but about one magnetic run in fifty ended in another state."}, "notes": ["A learned potential took the relaxation's first steps, and DFT finished it. No distortion of lower symmetry was looked for, except any that an order of spins or orbitals brings, so the crystal may be unstable against one.", "The hull is built from a list of measured and predicted phases of these elements, in the same method. Most of those were relaxed by a learned potential and then loosely by DFT, which in a few left the potential's cell as it was.", "In our tests the cohesive energies of 22 transition metals missed by 0.4 eV per atom on average, and a compound carries its elements' errors in proportion.", "The states at the Fermi level are averaged over about 0.1 eV.", "A label such as Sc1 counts that element's sites, in the structure's order.", "The formation energy is relative to hcp Sc (ferromagnetic in r²SCAN, unlike the real metal; the moments lower that metal by about 40 meV per Sc atom), antiferromagnetic δ-Mn (lower in r²SCAN than its usual form) and fcc Al.", "Our list of phases has no other structure of this formula, so none was compared.", "r²SCAN can give a metal moments that are too large, or that the real one lacks, and can choose the wrong order."], "structure": {"cell": {"a": 8.118, "c": 3.419}, "sites": [["Sc", "3f", 0.385, 0, 0], ["Sc", "3g", 0.7307, 0, 0.5], ["Mn", "1a", 0, 0, 0], ["Al", "2d", "1/3", "2/3", 0.5]], "relaxed_in": "r²SCAN", "before_relaxation": {"source": "a calculated one from the Alexandria database", "space_group": "P-62m", "cell": {"a": 7.855, "c": 3.536}, "sites": [["Sc", "3f", 0.3875, 0, 0], ["Sc", "3g", 0.7532, 0, 0.5], ["Mn", "1a", 0, 0, 0], ["Al", "2d", "1/3", "2/3", 0.5]]}}, "values": {"formation_energy_eV_per_atom": -0.225, "energy_above_hull_meV_per_atom": 57, "cohesive_energy_eV_per_atom": 4.07, "band_gap_eV": 0.0, "states_at_fermi_level_per_eV_per_atom": 0.94, "unenhanced_sommerfeld_coefficient_mJ_per_K2_per_mol_of_atoms": 2.21, "density_g_per_cm3": 3.22, "volume_Å3_per_atom": 21.68, "magnetic_order": "ferromagnetic", "kind_of_order_is_decided_in_this_method": true, "net_moment_μB_per_formula_unit": 1.07, "dimensions_of_bonding": 3, "is_polar": false, "nearest_neighbours_Å": {"Sc–Mn": 2.78, "Sc–Al": 3.0}, "neighbours": {"Sc1": "4 Al at 3.05 Å, 1 Mn at 3.13 Å and 8 Sc (4 at 3.26, 2 at 3.29 and 2 at 3.42 Å)", "Sc2": "2 Mn at 2.78 Å, 2 Al at 3.00 Å and 8 Sc (4 at 3.26, 2 at 3.29 and 2 at 3.42 Å)", "Mn": "9 Sc (6 at 2.78 and 3 at 3.13 Å)", "Al": "9 Sc (3 at 3.00 and 6 at 3.05 Å)"}, "shortest_distances_of_other_pairs_Å": {"Mn–Mn": 3.42, "Al–Al": 3.42}, "lowest_mixture_of_other_formulas": [{"formula": "Sc3Al", "space_group": "P6_3/mmc", "share_of_atoms": 0.667, "formation_energy_eV_per_atom": -0.295, "structure_is_from": "the Materials Project"}, {"formula": "Sc2Al", "space_group": "P6_3/mmc", "share_of_atoms": 0.167, "formation_energy_eV_per_atom": -0.376, "structure_is_from": "the Materials Project"}, {"formula": "ScMn2", "space_group": "Fd-3m", "share_of_atoms": 0.167, "formation_energy_eV_per_atom": -0.138, "structure_is_by_analogy": true}], "energy_above_that_mixture_meV_per_atom": 57}, "run_times": {"relaxation_and_ground_state": ["The learned potential PET-OMat, first guess at the structure, which DFT may not use (9 atoms): 13 s on 4 vCPUs (AMD EPYC).", "r²SCAN single point (9 atoms, 63 k-points, spin-polarised): 29 s on 4 vCPUs (AMD EPYC).", "r²SCAN relaxation, 2 runs (spin-polarised): 23 s (9 atoms, 275 k-points, 7 steps) and 37 s (18 atoms, 96 k-points, 5 steps) on 16 vCPUs (AMD EPYC).", "r²SCAN single point, 6 runs (spin-polarised): from 16 s (18 atoms, 5×5×5 k-mesh, light settings) to 3.2 min (36 atoms, 144 k-points, light settings) on 16 vCPUs (AMD EPYC), summing to 6.0 min.", "r²SCAN single point, 5 runs (9 atoms, spin-polarised): from 24 s (250 k-points, light settings) to 53 s (540 k-points) on 4 vCPUs (AMD EPYC), summing to 3.2 min.", "r²SCAN single point with band energies (9 atoms, 540 k-points, bands at 118 k-points, spin-polarised): 25 s on 16 vCPUs (AMD EPYC).", "Together these used 2.3 vCPU-hours."]}}